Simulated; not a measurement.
{"formula": "Y3Sc4", "space_group": "C2/m", "property": "Bader charges", "method": {"name": "r²SCAN, with Bader's analysis of the density", "program": "our DFT code", "known_error": "In our tests on over 100 crystals, our DFT code's and VASP's mean charges of an element differed by 0.01 e in the median, and by about 0.3 e at most, in perchlorates, where our DFT code's match a calculation with all the electrons."}, "notes": ["Sites are numbered by element in the order of the structure's list, and are given only where an element's atoms differ by 0.05 e or more.", "A Bader charge is not an oxidation state: in a salt it's usually smaller, and in an alloy it also counts how the atoms share the space.", "Our own script averages the atoms' charges, and gives any maximum of the density on a bond between two like atoms of a non-metal or metalloid to those atoms.", "Electrons between the atoms, as in an electride, count as an atom's unless the density has a maximum there.", "The remaining notes are on the crystal's structure and ground state.", "r²SCAN can give a metal moments that are too large, or that the real one lacks, and can choose the wrong order."], "caution": "The crystal's structure or ground state is in some doubt; see the notes after the results.", "values": {"mean_charges_e": {"Y": 0.42, "Sc": -0.22}, "charges_of_unlike_sites_e": {"Y1": 0.47, "Y2": 0.39, "Sc1": -0.17, "Sc2": -0.27}, "mean_basin_volumes_Å3": {"Y": 27.3, "Sc": 28.9}, "electrons_outside_the_atoms_per_formula_unit": 0.38}, "structure": {"cell": {"a": 10.766, "b": 4.965, "c": 7.604, "beta": 98.13}, "sites": [["Y", "2a", 0, 0, 0], ["Y", "4i", 0.4237, 0, 0.2856], ["Sc", "4i", 0.1465, 0, 0.4408], ["Sc", "4i", 0.2861, 0, 0.8504]], "relaxed_in": "r²SCAN", "starting_structure": "a calculated one from the Alexandria database"}, "ground_state": {"method": "r²SCAN", "program": "our DFT code", "energy_above_hull_meV_per_atom": 104, "magnetic_order": "ferrimagnetic", "kind_of_order_is_decided_in_this_method": false}, "notes_on_the_results": {"notes": ["The density has maxima away from the nuclei, whose 0.38 electrons per formula unit belong to no atom.", "The remaining notes are on the crystal's structure and ground state.", "The magnetic order is undecided, since the lowest states are too close to rank with confidence."]}, "run_times": {"this_property": ["Our DFT code, r²SCAN single point with Bader charges, 2 runs (7 atoms, 480 k-points, spin-polarised): 28 s to 1.9 min each on 16 vCPUs."]}}